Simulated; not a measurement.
{"formula": "TmPt2Si2", "space_group": "I4/mmm", "property": "electric field gradients and quadrupole couplings", "method": {"name": "r²SCAN", "program": "our DFT code", "known_error": "These runs use's own PAW data, which differ from the ground state's."}, "notes": ["The gradients are for atoms at rest. Vzz is the tensor's principal value of largest size.", "Spin–orbit coupling is left out, which can move the gradients at and beside Pt. In our tests it moved some heavy elements' by next to nothing, and Bi's in Bi₂Se₃ by over half.", "We haven't compared a gradient at Pt with measurement, so the known error doesn't cover it.", "In our tests on five metals of lanthanides with 4f in the core, each relaxed in both codes, our DFT code's and VASP's gradients at atoms other than the lanthanide and Pt differed by up to a quarter, and small ones and their asymmetries by more.", "The remaining notes are on the crystal's structure and ground state.", "A real form can lie above another if it is made at high pressure or temperature. DFT can also misrank two forms, as r²SCAN puts rutile above anatase, and hcp Co above bcc.", "Tm is calculated as trivalent, with its 4f electrons held in the core, so their moment and levels are left out. Its PAW file is pslibrary's, regenerated with an added f projector that was set by agreement with VASP.", "The ground state's values with spin–orbit coupling are our DFT code's without it, plus the changes that VASP finds in r²SCAN, since our DFT code can't add it with our PAW files that hold 4f electrons in the core."], "caution": "Some of these results are doubtful; see the notes after them.", "structure": {"cell": {"a": 4.147, "c": 9.767}, "sites": [["Tm", "2a", 0, 0, 0], ["Pt", "4d", 0, 0.5, 0.25], ["Si", "4e", 0, 0, 0.3825]], "relaxed_in": "r²SCAN", "starting_structure": "a measured one from the Crystallography Open Database"}, "values": {"sites": {"Tm": {"Vzz_1e21_V_per_m2": null}, "Pt": {"Vzz_1e21_V_per_m2": -3.79, "asymmetry": 0.0, "Vzz_axis": "along c"}, "Si": {"Vzz_1e21_V_per_m2": -0.29, "asymmetry": 0.0}}}, "ground_state": {"method": "r²SCAN", "program": "our DFT code", "energy_above_hull_meV_per_atom": 65, "magnetic_order_without_4f_moments": "none"}, "notes_on_the_results": {"notes": ["In 10²¹ V/m², Vzz comes out as −2.55 (asymmetry 0.00) at Tm. That isn't given as a value, since the 4f electrons are frozen as a round shell, which leaves out their own gradient.", "By Löwdin's projections in our DFT code, Pt's d orbitals hold 9.01 electrons, and dxy + dx²−y² − (dxz + dyz)/2 − dz² is +0.01, with z along the axis of Vzz. These counts move charge from anions to cations, so they compare only between sites with like neighbours, and to about 0.03 electron. A positive imbalance makes Vzz more positive, but uneven p orbitals, which aren't counted, often outweigh it.", "The gradient at Pt is what is left of large parts that cancel.", "At Si, a coarser mesh of k-points may change the gradient by up to a quarter, or by 0.04 × 10²¹ V/m² where it is small.", "The remaining notes are on the crystal's structure and ground state.", "The crystal lies 65 meV per atom above another structure of this formula, one built by analogy with a form of ErPt₂Si₂, in space group P4/nmm."]}, "run_times": {"this_property": ["Our DFT code, r²SCAN single point with electric field gradients (5 atoms, 4,800 k-points): 59 s on 4 vCPUs (Intel Xeon).", "Our DFT code, r²SCAN single point with electric field gradients on a coarser k-mesh as a check (5 atoms, 2,025 k-points): 29 s on 4 vCPUs (Intel Xeon).", "Our DFT code, r²SCAN single point (5 atoms, 1,125 k-points): 13 s on 4 vCPUs (AMD EPYC).", "Together these used 6.7 vCPU-minutes."]}}